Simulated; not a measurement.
{"formula": "AgCuHfSe3", "space_group": "Cmcm", "property": "relaxed structure and formation energy", "method": {"name": "r²SCAN", "program": "dft", "known_error": "On compounds other than oxides and halides in our tests, it missed measured formation enthalpies by 0.06 eV per atom and volumes by 1.6% on average. Its competing phases and elements may have used any of our builds. Put on one zero, their energies agreed within 0.13 meV per atom in nine of ten, but about one magnetic run in fifty ended in another state."}, "notes": ["A learned potential took the relaxation's first steps, and DFT finished it. No distortion of lower symmetry was looked for, except any that an order of spins or orbitals brings, so the crystal may be unstable against one.", "The values with spin–orbit coupling rest on a further run, with no atom moved. All the others leave it out.", "The hull is built from a list of measured and predicted phases of these elements, in the same method. Most of those were relaxed by a learned potential and then loosely by DFT, which in a few left the potential's cell as it was.", "In our tests the cohesive energies of 22 transition metals missed by 0.4 eV per atom on average, and a compound carries its elements' errors in proportion.", "A label such as Se1 counts that element's sites, in the structure's order.", "Our list of phases has no other structure of this formula, so none was compared.", "r²SCAN puts Cu's and Ag's filled d levels too high, so such a compound's gap is typically 0.6 to 1.1 eV too narrow, and can close."], "caution": "Some of these results are doubtful; see the notes after them.", "structure": {"cell": {"a": 3.771, "b": 12.986, "c": 10.145}, "sites": [["Ag", "4c", 0, 0.2295, 0.25], ["Cu", "4c", 0, 0.5352, 0.25], ["Hf", "4a", 0, 0, 0], ["Se", "4c", 0, 0.9133, 0.25], ["Se", "8f", 0, 0.3608, 0.555]], "relaxed_in": "r²SCAN", "before_relaxation": {"source": "a calculated one from the Open Quantum Materials Database", "space_group": "Cmcm", "cell": {"a": 3.767, "b": 13.086, "c": 10.145}, "sites": [["Ag", "4c", 0, 0.2274, 0.25], ["Cu", "4c", 0, 0.5358, 0.25], ["Hf", "4a", 0, 0, 0], ["Se", "4c", 0, 0.9122, 0.25], ["Se", "8f", 0, 0.3603, 0.5529]]}}, "values": {"formation_energy_eV_per_atom": -0.792, "energy_above_hull_meV_per_atom": 60, "cohesive_energy_eV_per_atom": 4.24, "band_gap_eV": 0.54, "gap_is_direct": false, "least_direct_gap_eV": 0.57, "density_g_per_cm3": 7.85, "volume_Å3_per_atom": 20.7, "magnetic_order": "none", "formation_energy_with_spin_orbit_eV_per_atom": -0.789, "band_gap_with_spin_orbit_eV": 0.52, "least_direct_gap_with_spin_orbit_eV": 0.52, "dimensions_of_bonding": 3, "is_polar": false, "nearest_neighbours_Å": {"Cu–Se": 2.39, "Hf–Se": 2.67, "Ag–Se": 2.97}, "neighbours": {"Ag": "8 Se (4 at 2.97, 2 at 3.04 and 2 at 3.53 Å) and 2 Cu at 3.15 Å [1 more Se at 4.11 Å]", "Cu": "4 Se (2 at 2.39 and 2 at 2.46 Å), 2 Ag at 3.15 Å and 4 Hf at 3.19 Å [CuSe₄ tetrahedron, angles 100 to 111°]", "Hf": "6 Se (4 at 2.67 and 2 at 2.77 Å), 4 Cu at 3.19 Å and 2 Hf at 3.77 Å [HfSe₆ octahedron, angles 85 to 95°]", "Se1": "2 Cu at 2.46 Å (100° apart), 2 Hf at 2.77 Å and 2 Ag at 3.04 Å", "Se2": "1 Cu at 2.39 Å, 2 Hf at 2.67 Å and 3 Ag (2 at 2.97 and 1 at 3.53 Å)"}, "shortest_distances_of_other_pairs_Å": {"Ag–Ag": 3.77, "Cu–Cu": 3.77, "Ag–Hf": 3.91}, "lowest_mixture_of_other_formulas": [{"formula": "HfSe2", "space_group": "P-3m1", "share_of_atoms": 0.5, "formation_energy_eV_per_atom": -1.554, "structure_is_from": "the Materials Project"}, {"formula": "Cu3Se2", "space_group": "P-42_1m", "share_of_atoms": 0.278, "formation_energy_eV_per_atom": -0.191, "structure_is_from": "the Materials Project"}, {"formula": "Ag2Se", "space_group": "P2_12_12_1", "share_of_atoms": 0.167, "formation_energy_eV_per_atom": -0.132, "structure_is_from": "the Materials Project"}, {"formula": "Ag", "share_of_atoms": 0.056}], "energy_above_that_mixture_meV_per_atom": 60}, "notes_on_the_results": {"notes": ["With a gap as narrow as this crystal's, r²SCAN can put the wrong valley lowest, as it does in Ge.", "Through its 8 Se, Ag shares faces with 2 Ag, edges with 4 Ag, 3 Cu and 6 Hf, and corners with 4 Cu and 4 Hf. Through its 4 Se, Cu shares edges with 3 Ag and 4 Hf, and corners with 4 Ag and 2 Cu (Cu–Se–Cu 100°). Through its 6 Se, Hf shares edges with 6 Ag, 4 Cu and 2 Hf, and corners with 4 Ag and 2 Hf (Hf–Se–Hf 132°).", "The formation energy is relative to fcc Ag, fcc Cu, hcp Hf and trigonal Se.", "No moments survive from a start with parallel spins.", "The band gap is indirect, from a point near k = (0, 0.67, 0) to Γ. The least direct gap lies at Γ. Here k is in the reciprocal axes of the conventional cell."]}, "run_times": {"relaxation_and_ground_state": ["The learned potential PET-MAD, first guess at the structure, which DFT may not use (12 atoms): 14 s on 4 vCPUs (AMD EPYC).", "r²SCAN single point, 4 runs (12 atoms): from 13 s (81 k-points) to 33 s (192 k-points) on 4 vCPUs (AMD EPYC), summing to 91 s.", "r²SCAN relaxation (12 atoms, 96 k-points, 6 steps): 9 s on 16 vCPUs (AMD EPYC).", "r²SCAN single point with band energies (12 atoms, 96 k-points, bands at 118 k-points): 15 s on 16 vCPUs (AMD EPYC).", "r²SCAN single point with band energies (12 atoms, 96 k-points, bands at 31 k-points): 25 s on 4 vCPUs (AMD EPYC).", "r²SCAN+SOC single point with band energies (12 atoms, 81 k-points, bands at 12 k-points): 18 s on 16 vCPUs (AMD EPYC).", "Together these used 20 vCPU-minutes."]}}